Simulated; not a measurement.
{"formula": "Ba4As2S", "space_group": "I-42d", "property": "electronic permittivity and Born charges", "method": {"name": "HSE06 perturbation theory, with the ions held, on the structure from r²SCAN+rVV10", "program": "dft", "known_error": "In our tests of HSE06 on 19 crystals without moments, the electronic permittivity was typically 2% from the measured one, and at worst 35% too low."}, "notes": ["The indices and the reflectance, at normal incidence, hold well below the gap and above the vibrations, and the polarisability is by Clausius and Mossotti's relation. A single permittivity is a mean over directions, and the single index and the reflectance follow from the mean electronic permittivity. The principal indices are listed lowest first, and the birefringence is their spread.", "Tensors have x along a and y in the plane of a and b, and a Born tensor is that of the atom at its site's listed position, with a row for each direction of the field.", "The structure's stability wasn't tested in HSE06.", "The remaining notes are on the crystal's structure and ground state.", "The gap in r²SCAN+rVV10 is typically 20 to 30% too narrow, by our tests."], "caution": "Some of these results are doubtful; see the notes after them.", "structure": {"cell": {"a": 9.819, "c": 9.806}, "sites": [["Ba", "16e", 0.0692, 0.1837, 0.3083], ["As", "8d", 0.3729, 0.25, 0.125], ["S", "4a", 0, 0, 0]], "relaxed_in": "r²SCAN+rVV10", "starting_structure": "a guess, made by putting other elements into another crystal's structure, and relaxing or resizing it with learned potentials"}, "values": {"electronic_permittivity": 7.16, "refractive_index": 2.68, "principal_refractive_indices": [2.661, 2.661, 2.706], "birefringence": 0.045, "reflectance_below_the_gap": 0.208, "electronic_polarisability_Å3_per_formula_unit": 37.9, "electronic_permittivity_tensor": [[7.08, 0, 0], [0, 7.08, 0], [0, 0, 7.32]], "born_charges_e": [{"site": "Ba", "mean": 2.48, "tensor": [[2.62, -0.16, -0.2], [-0.17, 2.31, 0.06], [-0.15, 0.09, 2.53]]}, {"site": "As", "mean": -3.46, "tensor": [[-3.29, 0, 0], [0, -3.58, 0.19], [0, 0.18, -3.5]]}, {"site": "S", "mean": -3.03, "tensor": [[-2.99, -0.14, 0], [0.14, -2.99, 0], [0, 0, -3.1]]}]}, "ground_state": {"method": "r²SCAN+rVV10", "program": "dft", "energy_above_hull_meV_per_atom": 0, "magnetic_order": "none"}, "notes_on_the_results": {"notes": ["Where the gap without exact exchange is narrow or closed, as it is here, HSE06's electronic permittivity can be far off."]}, "run_times": {"this_property": ["HSE06 single point (14 atoms, 3×3×3 k-mesh): 32 s on 16 vCPUs (AMD EPYC).", "HSE06 DFPT permittivity and Born charges with their ground state (14 atoms, 3×3×3 k-mesh, further k-points of its own for the field's response): 1.9 min on 32 vCPUs (AMD EPYC).", "Together these used 69 vCPU-minutes."]}}